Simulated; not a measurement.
{"formula": "YN", "space_group": "Fm-3m", "property": "point defect", "of": {"defect": "interstitial H"}, "method": {"name": "r²SCAN supercell at one k-point, searched from several starting structures in PBEsol, corrected for its size, and set against HSE06's band edges", "program": "VASP 6.6.1, with our DFT code for the band edges and the permittivity, and pydefect 0.10.1 for the correction", "known_error": "Hydrogen's levels were 0.07 eV from measured ones on average in eight semiconductors; formation energies were 0.5 eV off for Schottky and Frenkel pairs, nearly all in halides, and a like calculation of neutral oxygen vacancies was 0.8 eV off."}, "notes": ["Charges from +1 to −1 were calculated, in a supercell of 54 atoms whose images lie 10.4 Å apart. There, at one mean-value k-point, away from Γ, VASP relaxed ten defect structures with PBEsol, and then, with r²SCAN, the best at each charge that the defect held. A relaxation stops, often at its first step in the second functional, once it is predicted to gain under 4 meV more in the first or 8 meV in the second, and that gain is counted. One that runs out of steps may have up to 50 meV left. The size correction (after Kumagai and Oba) uses a static permittivity of 79.", "H₂ is taken as no richer than at 1000 K and 1 bar, and all else is at 0 K.", "Only the nearest neighbours are listed, so longer bonds may be left out."], "caution": "Some of these results are doubtful; see the notes after them.", "structure": {"cell": {"a": 4.896}, "sites": [["Y", "4a", 0, 0, 0], ["N", "4b", 0.5, 0.5, 0.5]], "relaxed_in": "r²SCAN", "starting_structure": "a measured one from the Crystallography Open Database"}, "values": {"host_band_gap_eV": 1.1, "stable_charges": [1, 0], "transition_levels": [{"charges": "+1/0", "above_valence_band_eV": 1.1, "below_conduction_band_eV": 0.0, "kind": "shallow donor"}], "formation_energy_with_fermi_level_at_valence_band_top_eV": {"+1": 0.03, "0": 1.12}, "formation_energy_with_fermi_level_in_mid_gap_eV": 0.57, "growth_for_these_energies": {"favours_the_defect": "most", "chemical_potentials_from_elements_at_0_K_eV": {"H": -0.71}, "in_equilibrium_with": ["H₂ gas at 1000 K and 1 bar"]}}, "ground_state": {"method": "r²SCAN", "program": "our DFT code", "energy_above_hull_meV_per_atom": 0, "magnetic_order": "none"}, "notes_on_the_results": {"notes": ["Aligned by the mean electrostatic potential, HSE06's valence-band top lies 0.49 eV below r²SCAN's, and its conduction-band bottom 0.02 eV above r²SCAN's, whose gap is 0.59 eV with the supercell's settings. Unless it is said below, a deep level stays put while those edges move, so its depth changes by that edge's shift.", "The level (+1/0) is shallow: no deeper state of its electron was found by a search that began in PBEsol, and a hydrogen-like model with a calculated band mass of 0.23 free-electron masses binds it by under 0.01 eV.", "At a charge of +1, it has 1 N at 1.02 Å.", "With the Fermi level at the valence-band top, the formation energy is 3.45 eV at a charge of −1. By these runs that charge is never stable, and in a larger cell the defect may not keep it.", "The remaining notes are on the crystal's structure and ground state.", "At its size, the gap in r²SCAN is typically 20 to 40% too narrow, by our tests, and can be under half the real one."]}, "run_times": {"this_property": ["Our DFT code, r²SCAN single point (2 atoms, 7×7×7 k-mesh): 4 s on 4 vCPUs (AMD EPYC).", "Our DFT code, HSE06 single point (2 atoms, 8×8×8 k-mesh): 4 s on 16 vCPUs (AMD EPYC).", "Our DFT code, r²SCAN single point with band energies (2 atoms, 9×9×9 k-mesh, bands at 4 k-points): 7 s on 4 vCPUs (Intel Xeon).", "Our DFT code, r²SCAN DFPT Γ-point phonons, permittivity and Born charges with their ground state (2 atoms, 9×9×9 k-mesh, 15×15×15 k-mesh for the density and further k-points of its own for the field's response): 22 s on 4 vCPUs (Intel Xeon).", "pydefect, finite-size charge corrections, 10 runs: 2 to 3 s each on 4 vCPUs, summing to 23 s.", "Its runs, timed or not, include those on the perfect crystal, and any on an element, but not those behind its hull of competing phases."]}}